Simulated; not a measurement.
{"formula": "Rb3Sb2OCl10", "space_group": "I4/mmm", "property": "Bader charges", "method": {"name": "r²SCAN+rVV10, with Bader's analysis of the density", "program": "our DFT code", "known_error": "In our tests on over 100 crystals, our DFT code's and VASP's mean charges of an element differed by 0.01 e in the median, and by about 0.3 e at most, in perchlorates, where our DFT code's match a calculation with all the electrons."}, "notes": ["A Bader charge is not an oxidation state: in a salt it's usually smaller, and in an alloy it also counts how the atoms share the space.", "Our own script averages the atoms' charges, and gives any maximum of the density on a bond between two like atoms of a non-metal or metalloid to those atoms.", "Electrons between the atoms, as in an electride, count as an atom's unless the density has a maximum there.", "The values leave out spin–orbit coupling."], "caution": "The crystal's structure or ground state is in some doubt; see the notes after the results.", "values": {"mean_charges_e": {"Rb": 0.88, "Sb": 2.32, "O": -1.24, "Cl": -0.6}, "mean_basin_volumes_Å3": {"Rb": 27.2, "Sb": 12.9, "O": 17.2, "Cl": 31.3}}, "structure": {"cell": {"a": 7.147, "c": 17.942}, "sites": [["Rb", "2a", 0, 0, 0], ["Rb", "4d", 0, 0.5, 0.25], ["Sb", "4e", 0, 0, 0.3926], ["O", "2b", 0, 0, 0.5], ["Cl", "4e", 0, 0, 0.2532], ["Cl", "16m", 0.2436, 0.2436, 0.3837]], "relaxed_in": "r²SCAN+rVV10", "starting_structure": "a calculated one, made by putting other elements into a structure from the Materials Project or the Crystallography Open Database and relaxing it with the learned potential PET-OMat"}, "ground_state": {"method": "r²SCAN+rVV10", "program": "our DFT code", "energy_above_hull_meV_per_atom": 26, "magnetic_order": "none"}, "notes_on_the_results": {"notes": ["The basins leave out 4% of the cell, where the density is under 0.001 electrons per bohr³.", "The remaining notes are on the crystal's structure and ground state.", "The ground state's Fermi level lies about 0.8 eV above a gap of about 1.2 eV, with 1 electron between them for every 16 atoms.", "By the formula's charges, its Sb has a partly filled s shell, so in the real crystal those ions may split into two valences and open a gap. In our tests BaBiO₃, SrBiO₃ and BiO₂ were metals with one Bi site, but had gaps in lower forms with two."]}, "run_times": {"this_property": ["Our DFT code, r²SCAN+rVV10 single point with Bader charges (16 atoms, 200 k-points): 14 s on 16 vCPUs (AMD EPYC)."]}}